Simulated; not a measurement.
{"formula": "Cs2KLiSe2", "space_group": "Ibam", "property": "band gap", "method": {"name": "HSE06, without phonons or spin–orbit coupling, but for the values that name the coupling", "program": "dft", "known_error": "In our tests on 150 semiconductors to which it gave 1 to 4 eV, HSE06 missed the measured gap by 0.3 eV on average, and was up to about 1 eV too narrow in ionic ones."}, "notes": ["HSE06's band edges were sought on its k-mesh, at points where the ground state's bands lie at or near their edges, and where its own levels pointed to a narrower gap. So a place that symmetry doesn't fix is usually taken from those bands, and is only rough.", "In our tests on 16 gaps under 4 eV, HSE06 with the coupling was 0.2 eV narrower than measured on average, and it can be 1 eV narrower in an ionic crystal.", "Coordinates of k are in the reciprocal axes of the conventional cell."], "structure": {"cell": {"a": 7.369, "b": 15.651, "c": 6.997}, "sites": [["Cs", "8j", 0.2416, 0.3265, 0], ["K", "4a", 0, 0, 0.25], ["Li", "4b", 0.5, 0, 0.25], ["Se", "8j", 0.2058, 0.5957, 0]], "relaxed_in": "r²SCAN+rVV10", "starting_structure": "a calculated one from the Alexandria database"}, "values": {"band_gap_eV": 3.14, "gap_type": "indirect", "valence_top_at": "near k = (0.33, 1, 0)", "conduction_bottom_at": "Γ", "least_direct_gap_eV": 3.27, "least_direct_gap_at": "Γ", "band_gap_with_spin_orbit_eV": 3.06}, "ground_state": {"method": "r²SCAN+rVV10", "program": "dft", "energy_above_hull_meV_per_atom": 45, "band_gap_eV": 2.71, "magnetic_order": "none"}, "notes_on_the_results": {"notes": ["The gap with spin–orbit coupling is HSE06's, less the 0.08 eV that the coupling takes from the gap in r²SCAN on this structure."]}, "run_times": {"this_property": ["HSE06 single point with band energies (12 atoms, 32 k-points, bands at 4 k-points): 25 s on 16 vCPUs (Intel Xeon).", "r²SCAN single point, 2 runs (12 atoms): 17 s (32 k-points) and 23 s (96 k-points) on 4 vCPUs (Intel Xeon).", "r²SCAN single point with band energies, 2 runs (12 atoms, 32 k-points): 20 s (bands at 11 k-points) and 23 s (bands at 30 k-points) on 4 vCPUs (Intel Xeon).", "r²SCAN+SOC single point with band energies (12 atoms, 32 k-points, with a search for the band edges over many further k-points): 21 s on 16 vCPUs (Intel Xeon).", "Together these used 18 vCPU-minutes.", "Of these, the runs added for a study of the band edges with spin–orbit coupling (methods run: r²SCAN, r²SCAN+SOC) used 11 vCPU-minutes.", "A calculation may also rest on runs that weren't added for it."]}}